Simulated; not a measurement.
{"formula": "CaCoB14", "space_group": "Imma", "property": "relaxed structure and formation energy", "method": {"name": "r²SCAN", "program": "dft", "known_error": "On alloys and other crystals with few anions or none in our tests, it missed measured formation enthalpies by 0.05 eV per atom and volumes by 1.5% on average. Its competing phases and elements may have used any of our builds. Put on one zero, their energies agreed within 0.13 meV per atom in nine of ten, but about one magnetic run in fifty ended in another state."}, "notes": ["A learned potential took the relaxation's first steps, and DFT finished it. No distortion of lower symmetry was looked for, except any that an order of spins or orbitals brings, so the crystal may be unstable against one.", "The hull is built from a list of measured and predicted phases of these elements, in the same method. Most of those were relaxed by a learned potential and then loosely by DFT, which in a few left the potential's cell as it was.", "In our tests the cohesive energies of 22 transition metals missed by 0.4 eV per atom on average, and a compound carries its elements' errors in proportion.", "A label such as B1 counts that element's sites, in the structure's order.", "The formation energy is relative to fcc Ca, ferromagnetic fcc Co (lower in r²SCAN than its usual form) and α-rhombohedral B.", "Our list of phases has no other structure of this formula, so none was compared.", "r²SCAN puts the magnetic metals Cr, Fe and Co too low in energy beside many of their compounds, so one that has been made can seem unstable, most of all where that element is among its competing phases. In our tests, the formation energies of CoSb, Co₂P, Zr₂Co, HfCo₂, FeGe, FeSi and Cr₃Si lay about 0.1 to 0.2 eV per atom above measured ones, but those of Pt's alloys with Cr or Fe (CrPt₃, FePt, FePt₃ and Fe₃Pt) lay about as far below.", "Its gap is called direct or indirect in the zone of the magnetic cell, which is twice as large as the crystal's primitive cell and folds its bands.", "r²SCAN can choose the wrong magnetic order, or give one to a crystal that really has none."], "caution": "Some of these results are doubtful; see the notes after them.", "values": {"formation_energy_eV_per_atom": -0.168, "energy_above_hull_meV_per_atom": 76, "cohesive_energy_eV_per_atom": 6.01, "band_gap_eV": 0.23, "gap_is_direct": false, "least_direct_gap_eV": 0.38, "density_g_per_cm3": 3.28, "volume_Å3_per_atom": 7.93, "magnetic_order": "antiferromagnetic", "kind_of_order_is_decided_in_this_method": true, "net_moment_μB_per_formula_unit": 0.0, "dimensions_of_bonding": 3, "is_polar": false, "nearest_neighbours_Å": {"B–B": 1.75, "Co–B": 2.1, "Ca–B": 2.5}, "neighbours": {"Ca": "16 B at 2.50 to 2.84 Å [4 more B at 3.19 Å]", "Co": "12 B (4 at 2.10, 4 at 2.34 and 4 at 2.45 Å) [4 more B at 2.90 Å]", "B1": "6 B at 1.77 to 1.85 Å and 2 Co at 2.34 Å", "B2": "3 B (2 at 1.75 and 1 at 1.77 Å), 2 Co at 2.10 Å and 1 Ca at 2.50 Å", "B3": "6 B at 1.76 to 1.85 Å and 1 Ca at 2.84 Å", "B4": "6 B (2 at 1.80, 3 at 1.81 and 1 at 1.88 Å) and 2 Ca at 2.76 and 2.84 Å", "B5": "6 B at 1.75 to 1.84 Å, 1 Co at 2.45 Å and 1 Ca at 2.78 Å"}, "shortest_distances_of_other_pairs_Å": {"Co–Co": 2.93, "Ca–Ca": 3.45, "Ca–Co": 3.55}, "lowest_mixture_of_other_formulas": [{"formula": "CaB6", "space_group": "Pm-3m", "share_of_atoms": 0.438, "formation_energy_eV_per_atom": -0.477, "structure_is_from": "the Materials Project"}, {"formula": "B", "share_of_atoms": 0.438}, {"formula": "CoB", "space_group": "Pnma", "share_of_atoms": 0.125, "formation_energy_eV_per_atom": -0.287, "structure_is_from": "the Materials Project"}], "energy_above_that_mixture_meV_per_atom": 76}, "structure": {"cell": {"a": 5.864, "b": 10.468, "c": 8.271}, "sites": [["Ca", "4e", 0, 0.25, 0.6406], ["Co", "4c", 0.25, 0.25, 0.25], ["B", "8h", 0, 0.0888, 0.1675], ["B", "8h", 0, 0.142, 0.3711], ["B", "8h", 0, 0.1659, 0.9665], ["B", "16j", 0.1599, 0.0581, 0.8387], ["B", "16j", 0.249, 0.08, 0.0456]], "relaxed_in": "r²SCAN", "before_relaxation": {"source": "a calculated one from the Alexandria database", "space_group": "Imma", "cell": {"a": 5.838, "b": 10.493, "c": 8.303}, "sites": [["Ca", "4e", 0, 0.25, 0.6389], ["Co", "4c", 0.25, 0.25, 0.25], ["B", "8h", 0, 0.0894, 0.1663], ["B", "8h", 0, 0.1385, 0.3694], ["B", "8h", 0, 0.1657, 0.9645], ["B", "16j", 0.161, 0.0579, 0.8386], ["B", "16j", 0.2486, 0.0806, 0.0461]]}}, "notes_on_the_results": {"notes": ["Calculated moments can open a gap as narrow as this crystal's in one that is really a metal, as r²SCAN's do in TaSe₂, though a real gap may also be wider."]}, "run_times": {"relaxation_and_ground_state": ["The learned potential PET-OMat, first guess at the structure, which DFT may not use (32 atoms): 10 s on 4 vCPUs (AMD EPYC).", "r²SCAN single point (32 atoms, 45 k-points, spin-polarised): 14 s on 4 vCPUs (AMD EPYC).", "r²SCAN single point, 12 runs: from 8 s (32 atoms, 192 k-points, light settings) to 42 s (64 atoms, 96 k-points, spin-polarised, light settings) on 16 vCPUs, summing to 4.3 min.", "r²SCAN relaxation, 4 runs (spin-polarised): from 22 s (32 atoms, 75 k-points, 6 steps) to 36 s (64 atoms, 50 k-points, 7 steps) on 16 vCPUs (AMD EPYC), summing to 1.9 min.", "r²SCAN single point with band energies, 3 runs (64 atoms, 96 k-points, spin-polarised): from 36 s (bands at 25 k-points) to 63 s (bands at 69 k-points) on 16 vCPUs, summing to 2.2 min.", "Together these used 2.3 vCPU-hours."]}}